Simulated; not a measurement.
{"material": "P6/mmm La₁₀Si₈O₃(10-10) on Pm-3m LaPd₃(110)", "family": "joints between two conductors", "design": {"substrate": "LaPd3", "film": "La10Si8O3", "fit": 1}, "method": "One abrupt interface between two stoichiometric slabs in vacuum, at 0 K, with the film strained to the substrate. Indices are on the axes of each space group's standard setting. Each crystal was relaxed beforehand in r²SCAN+rVV10 in VASP. The learned potential PET-MAD ranked its faces and endings, and with D3 chose the arrangement, and but for magnetic metals and some other magnets set the film's thinning and inner displacements and each slab's far face, which DFT holds as they are. r²SCAN+rVV10 in our DFT code (PAW, 480 eV, dipole correction) relaxed up to 6 Å on each side of the interface, and the same atoms of each slab alone, for up to three pairs of endings. The values are those of the pair with the highest work of separation less the cost of its two cuts, which is the potential's less what the bare slabs gain in DFT.", "check_against_measurements": {"summary": "The works were compared with published values for 30 pairs. The 6 pairs of solid elements, whose values rest on estimated surface energies, were 0.27 J/m² off (root mean square), but the 24 of a metal on a carbide, nitride or boride, mostly measured as liquid drops and then raised by 28% (the median by which the solid metals' calculated surface energies exceed their liquids' measured surface tensions), were 1.3 J/m² too high on average, and their differences hardly beat predicting none (1.15 against 1.26 J/m²). The work functions of 41 faces, nearly all of elements, were 0.31 eV off, and 0.11 eV too low on average. Works between other compounds, and the distance, are unchecked. About a fifth of the library was added after this comparison: most of its magnets, ordered alloys and semimetals, every crystal of over 24 atoms, and those with Pr, Nd or a noble gas.", "properties": {"work of separation": {"bar": "missed, with an error in a change of 1.18 J/m², against a bar of 0.45 and 1.44 for predicting no change", "least_change_taken_as_resolved": "1.45 J/m²"}, "contact potential": {"bar": "missed, with an error in a change of 0.41 eV, against a bar of 0.30 and 0.82 for predicting no change", "least_change_taken_as_resolved": "0.45 eV"}}}, "warnings": ["Nothing tests how far the two crystals would react in time, or whether this interface could be grown. Other faces, endings or oxygen contents can give very different values."], "caution": "Some of these results are doubtful; see the notes after them.", "substrate": {"formula": "LaPd3", "space_group": "Pm-3m", "lattice_lengths_A": [4.184, 4.184, 4.184], "face": "(110)", "cells_in_the_ending": 1, "outer_planes_before_relaxing": "Pd₂, LaPd at 1.5 Å, Pd₂ at 3.0 Å", "on_the_relaxed_bare_face": "each element's outermost atom lies at a depth of 0.0 Å for Pd and 1.1 Å for La", "bare_work_function_eV": 4.23}, "film": {"formula": "La10Si8O3", "space_group": "P6/mmm", "lattice_lengths_A": [10.943, 10.943, 4.663], "face": "(10-10)", "cells_in_the_ending": 1, "outer_planes_before_relaxing": "La₂Si₂, Si at 1.2 Å, La at 2.0 Å, La₂O₂ at 2.7 Å", "on_the_relaxed_bare_face": "each element's outermost atom lies at a depth of 0.0 Å for La, 0.0 Å for Si and 2.5 Å for O", "note": "The lattice lengths are the unstrained crystal's, and the bare levels the strained film's.", "bare_work_function_eV": 3.01}, "fit": "3 cells of La₁₀Si₈O₃(10-10) on 6 of LaPd₃(110), with [1-213] along [1-10], in 148.5 Å² and 222 atoms; the film is strained by +0.6% and −3.5% in the plane and +1.3% along its normal", "values": {"work_of_separation_J_per_m2": 2.95, "shortest_distance_across_A": 2.37, "contact_potential_eV": -1.22}, "standard_errors": {}, "definitions": {"work_of_separation_J_per_m2": "The energy to part the interface into two relaxed slabs, with the film still strained.", "shortest_distance_across_A": "The shortest distance between an atom of the substrate and one of the film.", "contact_potential_eV": "The film's work function less the substrate's, on the bare faces that join."}, "search": ["the learned potential PET-MAD, with D3's dispersion, relaxed 88 placings of 9 pairs of endings, and has a work of separation of 3.15 J/m² for this one", "LaPd₃ ends, before relaxing and in one cell of its face, in Pd₂, LaPd at 1.5 Å, Pd₂ at 3.0 Å", "La₁₀Si₈O₃ ends, before relaxing and in one cell of its face, in La₂Si₂, Si at 1.2 Å, La at 2.0 Å, La₂O₂ at 2.7 Å"], "other_endings": ["in the same DFT with La₁₀Si₈O₃ ending in La₂Si₂O, La₂Si₂ at 2.0 Å, which ranks 0.36 J/m² behind: contact potential −1.32 eV and work of separation 2.59 J/m², with a bare work function of 2.92 eV for La₁₀Si₈O₃ and Si–Pd nearest across (its joined cell's furthest atom, of Pd, moved 1.96 Å; less sure, for a rearranged joined cell)", "in the same DFT with LaPd₃ ending in Pd, LaPd at 1.5 Å, Pd₂ at 3.0 Å (the cut goes through a plane of Pd₂, and leaves it partly filled, with Pd), which ranks 0.57 J/m² behind: contact potential −0.49 eV and work of separation 2.36 J/m², with a bare work function of 3.50 eV for LaPd₃ and Si–Pd nearest across (its joined cell's furthest atom, of Pd, moved 2.61 Å; less sure, for a rearranged joined cell)"], "bonding": "shortest distance across 2.37 Å (Si–Pd, the film's atom first); contacts within 1.17 times their covalent radii and 0.7 Å of both atoms' shortest: Si–Pd 13.5 per nm² at 2.37–2.77 Å, La–Pd 15.5 per nm² at 2.68–3.26 Å, Si–La 0.7 per nm² at 3.21 Å, La–La 0.7 per nm² at 3.52 Å", "structure": {"cell_A": [[0.0, 11.833, 0.0], [-12.551, -5.917, 0.0], [0.0, 0.0, 43.2]], "symbols": "La Pd Pd Pd La Pd Pd Pd La Pd Pd Pd La Pd Pd Pd La Pd Pd Pd La Pd Pd Pd La Pd Pd Pd La Pd Pd Pd La Pd Pd Pd La Pd Pd Pd La Pd Pd Pd La Pd Pd Pd La Pd Pd Pd La Pd Pd Pd La Pd Pd Pd La Pd Pd Pd La Pd Pd Pd La Pd Pd Pd La Pd Pd Pd La Pd Pd Pd La Pd Pd Pd La Pd Pd Pd La Pd Pd Pd La Pd Pd Pd La La Si Si O La La Si Si Si La La La O O La Si Si Si La La La La Si Si O La La Si Si Si La La La O O La Si Si Si La La La La Si Si O La La Si Si Si La La La O O La Si Si Si La La La La Si Si O La La Si Si Si La La La O O La Si Si Si La La La La Si Si O La La Si Si Si La La La O O La Si Si Si La La La La Si Si O La La Si Si Si La La La O O La Si Si Si La La", "substrate_atoms": 96, "positions_from_the_learned_potential_A": [[-8.36, 0.01, 6.92], [-8.37, 2.96, 7.14], [-6.27, 1.43, 8.35], [-6.27, 4.49, 8.35], [-8.37, 2.96, 9.94], [-8.36, 0.0, 9.83], [-6.28, 4.45, 11.37], [-6.28, 1.47, 11.38], [-8.4, -0.0, 12.87], [-8.41, 2.97, 12.87], [-6.35, 1.62, 14.22], [-6.27, 4.49, 14.4], [-8.32, 2.98, 15.87], [-8.17, -0.06, 15.98], [-6.03, 4.39, 18.1], [-5.36, 0.16, 16.29], [-8.36, 5.93, 6.92], [-8.37, -2.95, 7.14], [-6.27, 7.35, 8.35], [-6.27, -1.42, 8.35], [-8.37, -2.96, 9.94], [-8.36, 5.92, 9.83], [-6.28, -1.47, 11.37], [-6.28, 7.39, 11.38], [-8.36, 5.91, 12.84], [-8.4, -2.97, 12.84], [-6.25, 7.47, 14.24], [-6.31, -1.51, 14.27], [-8.38, -3.01, 15.72], [-8.43, 5.89, 15.78], [-6.24, -1.9, 17.81], [-6.37, 7.14, 16.96], [-4.18, 0.01, 6.92], [-4.18, 2.96, 7.14], [-2.09, 1.43, 8.35], [-2.09, 4.49, 8.35], [-4.19, 2.96, 9.94], [-4.18, 0.0, 9.83], [-2.09, 4.45, 11.37], [-2.09, 1.47, 11.38], [-4.21, 0.03, 12.95], [-4.23, 3.0, 12.88], [-2.14, 1.6, 14.14], [-2.11, 4.43, 14.26], [-4.23, 2.89, 15.93], [-2.45, 0.1, 16.38], [-2.24, 4.83, 16.97], [-1.97, 2.36, 18.34], [-4.18, 5.93, 6.92], [-4.18, 8.88, 7.14], [-2.09, 7.35, 8.35], [-2.09, 10.41, 8.35], [-4.19, 8.88, 9.94], [-4.18, 5.92, 9.83], [-2.09, 10.36, 11.37], [-2.09, 7.39, 11.38], [-4.18, 5.94, 12.86], [-4.15, 8.91, 12.87], [-2.07, 7.39, 14.4], [-1.99, 10.29, 14.22], [-4.1, 9.1, 15.77], [-4.23, 6.08, 15.77], [-1.21, 10.02, 18.29], [-2.14, 7.54, 17.41], [-12.55, -5.9, 6.92], [-12.55, -2.95, 7.14], [-10.46, -4.48, 8.35], [-10.46, -1.42, 8.35], [-0.0, 2.96, 9.94], [-12.55, -5.91, 9.83], [-10.46, -1.47, 11.37], [-10.46, -4.44, 11.38], [-12.53, 5.9, 12.85], [-12.51, -2.96, 12.85], [-10.51, -4.48, 14.36], [-10.48, -1.53, 14.36], [-0.2, 2.75, 15.81], [-12.34, 5.74, 16.05], [-10.75, -1.8, 17.19], [-10.33, -4.61, 17.58], [-12.55, 0.01, 6.92], [-12.55, 2.96, 7.14], [-10.46, 1.43, 8.35], [-10.46, 4.49, 8.35], [-0.0, 8.88, 9.94], [-12.55, 0.0, 9.83], [-10.46, 4.45, 11.37], [-10.46, 1.47, 11.38], [-12.54, -0.01, 12.87], [-12.49, 2.91, 12.88], [-10.38, 1.4, 14.48], [-10.44, 4.37, 14.36], [-12.49, 2.87, 15.8], [-12.51, -0.03, 15.83], [-10.23, 4.61, 17.36], [-10.33, 0.85, 17.49], [-1.82, 2.41, 36.02], [-1.81, 8.33, 36.28], [-3.04, 5.44, 36.11], [-0.59, 11.21, 36.12], [-12.27, 1.42, 35.67], [-0.48, 5.56, 34.16], [-11.52, 3.21, 34.15], [-0.18, 0.33, 34.03], [-3.45, 4.48, 34.03], [-1.81, 8.33, 32.96], [-1.81, 2.42, 32.09], [-0.76, 10.8, 31.31], [-2.85, 5.86, 31.31], [-11.23, 3.88, 31.31], [-0.77, 4.87, 31.32], [-12.27, 1.42, 30.55], [-12.27, -4.49, 29.69], [-1.36, 9.42, 28.6], [-2.26, 7.24, 28.6], [-1.04, 4.22, 28.52], [-10.95, 4.54, 28.52], [-12.27, 1.43, 26.51], [-3.9, 3.4, 26.51], [-0.91, 10.46, 26.51], [-2.71, 6.19, 26.51], [-1.81, 2.41, 26.52], [-10.95, 4.54, 24.51], [-1.04, 4.22, 24.51], [-2.26, 7.24, 24.42], [-1.36, 9.42, 24.42], [-3.89, 3.47, 23.38], [-12.25, 1.42, 22.56], [-2.79, 5.96, 21.69], [-0.83, 10.79, 21.53], [-0.82, 4.74, 21.79], [-11.22, 3.91, 21.62], [-1.86, 2.47, 21.13], [-1.84, 8.28, 19.95], [-3.54, 4.48, 18.91], [-0.32, 0.42, 18.4], [-11.29, 2.92, 19.22], [-0.36, 5.52, 18.88], [-6.0, 4.38, 36.02], [-5.99, -1.53, 36.28], [-7.23, 7.42, 36.11], [-4.78, 1.35, 36.12], [-3.91, 9.31, 35.67], [-4.66, 7.53, 34.16], [-3.15, -0.73, 34.15], [-4.36, 2.3, 34.03], [-7.63, 6.45, 34.03], [-6.0, -1.53, 32.96], [-6.0, 4.39, 32.09], [-4.94, 0.94, 31.31], [-7.04, 7.84, 31.31], [-2.86, -0.07, 31.31], [-4.95, 6.84, 31.32], [-3.9, 9.31, 30.55], [-3.9, 3.4, 29.69], [-5.54, -0.44, 28.6], [-6.45, -2.63, 28.6], [-5.23, 6.19, 28.52], [-2.58, 0.6, 28.52], [-3.9, 9.31, 26.51], [-8.08, 5.37, 26.51], [-5.09, 0.6, 26.51], [-6.89, 8.17, 26.51], [-5.99, 4.38, 26.52], [-2.58, 0.6, 24.51], [-5.23, 6.2, 24.51], [-6.45, -2.62, 24.42], [-5.54, -0.44, 24.42], [-8.12, 5.38, 23.38], [-3.91, 9.37, 22.53], [-7.08, 7.75, 21.77], [-4.98, 0.95, 21.75], [-5.03, 6.67, 21.59], [-2.81, 0.12, 21.88], [-5.96, 4.34, 21.07], [-6.04, -1.55, 20.31], [-8.0, 6.42, 18.52], [-4.58, 2.4, 19.02], [-3.58, -0.46, 18.8], [-4.69, 7.41, 19.07], [-10.19, 6.36, 36.02], [-10.17, 0.44, 36.28], [-11.41, -2.45, 36.11], [-8.96, 3.32, 36.12], [-8.09, -0.55, 35.67], [-8.84, -2.33, 34.16], [-7.33, 1.24, 34.15], [-8.55, 4.27, 34.03], [-11.82, -3.41, 34.03], [-10.18, 0.44, 32.96], [-10.18, 6.36, 32.09], [-9.13, 2.91, 31.31], [-11.22, -2.02, 31.31], [-7.04, 1.91, 31.31], [-9.13, -3.02, 31.32], [-8.09, -0.55, 30.55], [-8.09, 5.37, 29.69], [-9.73, 1.53, 28.6], [-10.63, -0.65, 28.6], [-9.41, -3.67, 28.52], [-6.76, 2.57, 28.52], [-8.09, -0.55, 26.51], [-12.27, -4.49, 26.51], [-9.28, 2.57, 26.51], [-11.08, -1.7, 26.51], [-10.18, 6.35, 26.52], [-6.77, 2.57, 24.51], [-9.41, -3.66, 24.51], [-10.63, -0.65, 24.42], [-9.73, 1.53, 24.42], [-12.26, -4.57, 23.33], [-8.07, -0.49, 22.57], [-11.22, -2.06, 21.77], [-9.08, 2.91, 21.76], [-9.24, -3.27, 21.53], [-6.96, 2.08, 22.1], [-10.23, 6.3, 20.75], [-10.04, 0.35, 20.17], [-11.91, -3.36, 18.94], [-8.37, 4.12, 18.94], [-7.3, 1.03, 18.67], [-8.79, -2.38, 19.19]], "relaxed_positions_A": [[-8.36, 0.01, 6.92], [-8.37, 2.96, 7.14], [-6.27, 1.43, 8.35], [-6.27, 4.49, 8.35], [-8.37, 2.96, 9.94], [-8.36, 0.0, 9.83], [-6.28, 4.45, 11.37], [-6.28, 1.47, 11.38], [-8.4, -0.01, 12.87], [-8.41, 2.96, 12.88], [-6.32, 1.64, 14.2], [-6.24, 4.48, 14.39], [-8.25, 2.97, 15.83], [-8.22, -0.1, 15.98], [-5.94, 4.38, 18.16], [-5.42, 0.09, 16.2], [-8.36, 5.93, 6.92], [-8.37, -2.95, 7.14], [-6.27, 7.35, 8.35], [-6.27, -1.42, 8.35], [-8.37, -2.96, 9.94], [-8.36, 5.92, 9.83], [-6.28, -1.47, 11.37], [-6.28, 7.39, 11.38], [-8.37, 5.9, 12.82], [-8.42, -2.98, 12.86], [-6.26, 7.42, 14.29], [-6.34, -1.57, 14.24], [-8.4, -3.05, 15.76], [-8.42, 5.89, 15.69], [-6.28, -1.92, 17.8], [-6.4, 7.0, 17.05], [-4.18, 0.01, 6.92], [-4.18, 2.96, 7.14], [-2.09, 1.43, 8.35], [-2.09, 4.49, 8.35], [-4.19, 2.96, 9.94], [-4.18, 0.0, 9.83], [-2.09, 4.45, 11.37], [-2.09, 1.47, 11.38], [-4.2, 0.02, 12.95], [-4.22, 3.0, 12.89], [-2.12, 1.65, 14.14], [-2.09, 4.42, 14.29], [-4.21, 2.9, 16.01], [-2.51, 0.05, 16.22], [-2.21, 4.8, 16.99], [-1.88, 2.37, 18.41], [-4.18, 5.93, 6.92], [-4.18, 8.88, 7.14], [-2.09, 7.35, 8.35], [-2.09, 10.41, 8.35], [-4.19, 8.88, 9.94], [-4.18, 5.92, 9.83], [-2.09, 10.36, 11.37], [-2.09, 7.39, 11.38], [-4.17, 5.93, 12.86], [-4.18, 8.89, 12.87], [-2.06, 7.35, 14.42], [-2.01, 10.2, 14.19], [-4.15, 9.01, 15.76], [-4.23, 6.03, 15.8], [-1.32, 10.07, 18.14], [-2.2, 7.52, 17.41], [-12.55, -5.9, 6.92], [-12.55, -2.95, 7.14], [-10.46, -4.48, 8.35], [-10.46, -1.42, 8.35], [-0.0, 2.96, 9.94], [-12.55, -5.91, 9.83], [-10.46, -1.47, 11.37], [-10.46, -4.44, 11.38], [-12.54, 5.89, 12.88], [-12.51, -2.98, 12.87], [-10.53, -4.51, 14.38], [-10.49, -1.55, 14.37], [-0.14, 2.72, 15.88], [-12.34, 5.75, 16.19], [-10.63, -1.69, 17.22], [-10.31, -4.64, 17.69], [-12.55, 0.01, 6.92], [-12.55, 2.96, 7.14], [-10.46, 1.43, 8.35], [-10.46, 4.49, 8.35], [-0.0, 8.88, 9.94], [-12.55, 0.0, 9.83], [-10.46, 4.45, 11.37], [-10.46, 1.47, 11.38], [-12.54, -0.02, 12.86], [-12.47, 2.9, 12.89], [-10.38, 1.4, 14.48], [-10.44, 4.37, 14.38], [-12.49, 2.88, 15.82], [-12.49, -0.05, 15.83], [-10.15, 4.56, 17.29], [-10.32, 1.03, 17.49], [-1.82, 2.51, 36.1], [-1.8, 8.43, 36.37], [-3.04, 5.54, 36.19], [-0.59, 11.31, 36.2], [-12.27, 1.52, 35.75], [-0.47, 5.65, 34.24], [-11.51, 3.31, 34.24], [-0.18, 0.43, 34.12], [-3.45, 4.58, 34.11], [-1.81, 8.43, 33.05], [-1.81, 2.52, 32.17], [-0.76, 10.9, 31.4], [-2.85, 5.96, 31.4], [-11.22, 3.98, 31.39], [-0.76, 4.97, 31.4], [-12.27, 1.52, 30.63], [-12.27, -4.39, 29.77], [-1.36, 9.52, 28.69], [-2.26, 7.33, 28.69], [-1.04, 4.32, 28.6], [-10.95, 4.64, 28.6], [-12.27, 1.52, 26.6], [-3.9, 3.5, 26.6], [-0.91, 10.56, 26.6], [-2.71, 6.29, 26.6], [-1.81, 2.51, 26.6], [-10.95, 4.64, 24.59], [-1.04, 4.32, 24.59], [-2.26, 7.34, 24.51], [-1.36, 9.52, 24.51], [-3.9, 3.57, 23.46], [-12.23, 1.57, 22.63], [-2.71, 6.14, 21.72], [-0.91, 10.86, 21.59], [-0.84, 4.83, 22.09], [-11.25, 3.96, 21.81], [-1.87, 2.57, 21.24], [-1.85, 8.39, 19.87], [-3.45, 4.57, 19.0], [-0.21, 0.4, 18.65], [-11.38, 3.22, 19.3], [-0.27, 5.65, 18.77], [-6.0, 4.48, 36.1], [-5.99, -1.44, 36.37], [-7.22, 7.51, 36.19], [-4.77, 1.45, 36.2], [-3.9, 9.41, 35.75], [-4.66, 7.63, 34.24], [-3.15, -0.64, 34.24], [-4.36, 2.4, 34.12], [-7.63, 6.55, 34.11], [-6.0, -1.43, 33.05], [-5.99, 4.49, 32.17], [-4.94, 1.03, 31.4], [-7.03, 7.94, 31.4], [-2.86, 0.03, 31.39], [-4.95, 6.94, 31.4], [-3.9, 9.41, 30.63], [-3.9, 3.5, 29.77], [-5.54, -0.35, 28.69], [-6.44, -2.53, 28.69], [-5.22, 6.29, 28.6], [-2.58, 0.7, 28.6], [-3.9, 9.41, 26.6], [-8.08, 5.47, 26.6], [-5.09, 0.7, 26.6], [-6.89, 8.26, 26.6], [-5.99, 4.48, 26.6], [-2.58, 0.7, 24.59], [-5.22, 6.3, 24.59], [-6.45, -2.52, 24.51], [-5.54, -0.34, 24.51], [-8.12, 5.46, 23.46], [-3.94, 9.4, 22.62], [-7.1, 7.8, 21.83], [-5.0, 0.95, 21.79], [-4.96, 6.86, 21.82], [-2.79, 0.24, 22.15], [-5.89, 4.45, 21.15], [-6.0, -1.49, 20.28], [-7.99, 6.63, 18.78], [-4.48, 2.47, 19.18], [-3.65, -0.36, 18.61], [-4.7, 7.52, 19.14], [-10.18, 6.46, 36.1], [-10.17, 0.54, 36.37], [-11.41, -2.35, 36.19], [-8.96, 3.42, 36.2], [-8.09, -0.45, 35.75], [-8.84, -2.23, 34.24], [-7.33, 1.34, 34.24], [-8.54, 4.37, 34.12], [-11.82, -3.31, 34.11], [-10.18, 0.54, 33.05], [-10.18, 6.46, 32.17], [-9.13, 3.01, 31.4], [-11.22, -1.93, 31.4], [-7.04, 2.01, 31.39], [-9.13, -2.92, 31.4], [-8.09, -0.45, 30.63], [-8.08, 5.47, 29.77], [-9.72, 1.63, 28.69], [-10.63, -0.55, 28.69], [-9.41, -3.57, 28.6], [-6.76, 2.67, 28.6], [-8.08, -0.45, 26.6], [-12.26, -4.39, 26.6], [-9.27, 2.67, 26.6], [-11.07, -1.6, 26.6], [-10.17, 6.45, 26.6], [-6.76, 2.67, 24.59], [-9.41, -3.57, 24.59], [-10.63, -0.55, 24.51], [-9.72, 1.63, 24.51], [-12.23, -4.46, 23.4], [-8.08, -0.48, 22.64], [-11.24, -1.87, 21.79], [-9.05, 2.97, 21.79], [-9.14, -2.89, 21.83], [-6.92, 2.21, 22.17], [-10.28, 6.4, 20.91], [-10.07, 0.54, 20.1], [-11.86, -3.26, 18.99], [-8.34, 4.27, 18.95], [-7.27, 1.08, 18.63], [-8.81, -2.27, 19.28]], "largest_force_eV_per_A": 0.06}, "notes_on_the_results": {"warnings": ["The joined cell has rearranged, moving an atom of Pd in LaPd₃ by 2.0 Å, and another search could end elsewhere."]}, "run_times": ["structure search with the learned potential PET-MAD and D3 (222 atoms): 1,124 s on 16 vCPUs (AMD EPYC).", "r²SCAN+rVV10 relaxation of a slab in our DFT code, 7 runs (96 to 222 atoms): 162 to 3,259 s each on 16 vCPUs (Intel Xeon).", "r²SCAN+rVV10 single point of a slab in our DFT code, 3 runs (222 atoms): 754 to 1,350 s each on 60 vCPUs (AMD EPYC).", "r²SCAN+rVV10 single point of a slab in our DFT code, 4 runs (96 to 126 atoms): 434 to 764 s each on 16 vCPUs (Intel Xeon)."]}